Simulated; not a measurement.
{"formula": "Y5Co5Ga", "space_group": "Cmcm", "property": "surface energy and work function", "of": {"face": "(0 1 1)", "termination": "Y, with YCo2 at 0.31 Å beneath it as cut"}, "method": {"name": "r²SCAN on a slab", "program": "dft", "known_error": "In our r²SCAN tests on four faces of Fe and Ni, work functions were 0.25 to 1.0 eV too low, and Fe's mean surface energy matched measurement; other magnets' are untested."}, "notes": ["The slab was started in the crystal's magnetic order, and no other was tried at the face.", "The surface stress is rough: in our test on one face of a metal, it went from 0.8 to 1.9 N/m with the mesh and the thickness.", "The moments are sizes, for each element's outermost atoms, however deep those lie. Each is within a sphere whose radius is about 0.4 of its atom's shortest bond, so a change in that bond at the face changes the value by that alone.", "The cut breaks 21.0 Y–Co (2.90 to 3.15 Å), 16.8 Y–Y (3.43 to 3.60 Å), 6.3 Y–Ga (3.11 to 3.41 Å) and 2.1 Co–Co (2.28 Å) bonds per nm², for the two new faces together.", "The slab is bare and stoichiometric. A learned potential (PET-OMat) chose its cut and starting positions, from which r²SCAN relaxed it. A reconstruction may have been missed, and no other thickness was tried.", "The remaining notes are on the crystal's structure and ground state.", "r²SCAN puts the magnetic metals Cr, Fe and Co too low in energy beside many of their compounds, so one that has been made can seem unstable, most of all where that element is among its competing phases.", "r²SCAN can give a metal moments that are too large, or that the real one lacks, and can choose the wrong order."], "values": {"surface_energy_J_per_m2": 1.23, "work_function_eV": 2.74, "tensile_surface_stress_averaged_over_directions_N_per_m": 1.2, "outer_atoms_move_out_from_slab_middle_A": {"Y": -0.12}, "moment_within_spheres_of_topmost_atoms_μB": {"Co": {"least": 1.28, "greatest": 1.73}}, "their_moment_within_spheres_in_the_crystal_μB": {"Co": 1.35}}, "structure": {"cell": {"a": 4.232, "b": 10.272, "c": 20.062}, "sites": [["Y", "4c", 0, 0.269, 0.25], ["Y", "8f", 0, -0.0168, 0.1547], ["Y", "8f", 0, 0.2734, 0.0662], ["Co", "4c", 0, 0.5744, 0.25], ["Co", "8f", 0, 0.3234, 0.6519], ["Co", "8f", 0, 0.4348, 0.5536], ["Ga", "4a", 0, 0, 0]], "relaxed_in": "r²SCAN", "starting_structure": "a measured one from the Crystallography Open Database", "slab": {"atoms": 88, "thickness_A": 18.3, "surface_cell": {"a": 4.23, "b": 22.54, "gamma": 90.0}}}, "ground_state": {"method": "r²SCAN", "program": "dft", "energy_above_hull_meV_per_atom": 51, "magnetic_order": "antiferromagnetic"}, "notes_on_the_results": {"notes": ["Another cut of this face gives 1.18 J/m²."]}, "run_times": {"this_property": ["The learned potential PET-OMat, first guess at the structure, which DFT may not use (44 atoms): 14 s on 4 vCPUs (AMD EPYC).", "The learned potential PET-OMat, screening and relaxations of candidate slabs, 3 runs (at most 96 atoms): from 65 s to 1.9 min (both of those: 1 face) on 16 vCPUs (AMD EPYC), summing to 4.5 min.", "r²SCAN relaxation in a fixed cell, 3 runs (spin-polarised, cell with vacuum): from 4.7 min (44 atoms, 36 k-points, 6 steps) to 14 min (88 atoms, 18 k-points, 5 steps) on 16 vCPUs, summing to 30 min.", "r²SCAN relaxation in a fixed cell, 2 runs (88 atoms, 18 k-points, spin-polarised, cell with vacuum, 7 steps): 12 to 13 min each on 32 vCPUs (AMD EPYC).", "r²SCAN single point, 8 runs (spin-polarised): from 2.1 min (44 atoms, 273 k-points) to 16 min (88 atoms, 39 k-points, cell with vacuum) on 16 vCPUs, summing to 54 min.", "r²SCAN single point (88 atoms, 39 k-points, spin-polarised, cell with vacuum): 11 min on 32 vCPUs (AMD EPYC).", "Together these used 43 vCPU-hours.", "These runs were for 5 cuts of its faces together."]}}